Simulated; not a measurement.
{"formula": "InTe", "space_group": "R3m", "property": "one free layer's structure and bands, and the energy to peel it off the crystal", "method": {"name": "r²SCAN+rVV10, with HSE06 for the gap that is marked so", "program": "dft", "known_error": "In our tests its exfoliation energies lay within the wide scatter of measurements for three crystals and 35% under the one measurement for a fourth, the gaps of 11 monolayers were on average a fifth narrower than tunnelling spectra give on a substrate (which itself narrows them), and the ionisation energies of three dichalcogenides were within 0.15 eV of the usual values on a substrate, so that with the narrow gaps their affinities came out 0.4 to 0.6 eV too large, while wide-gap BN's ionisation energy was 1.5 eV too small. Those tests were all without HSE06."}, "notes": ["The layer's other figures leave out spin–orbit coupling.", "The shortest contact between the crystal's layers is Te–Te.", "The layer was relaxed with about 14 Å of vacuum between its images, keeping its symmetry, and wasn't tested for distortions or unstable vibrations. Its cell is converged to about 0.3% by its stress, with any steps made between relaxations in fixed cells.", "The space group and the ground state are the bulk crystal's, as are the sizes of the errors in the later notes, though their warnings about the method hold for the layer too.", "The remaining notes are on the crystal's structure and ground state.", "Without spin–orbit coupling, a narrow gap in r²SCAN+rVV10 of a compound of Sb, Te, Hg or Tl can be too wide as well as too narrow."], "caution": "Some of these results are doubtful; see the notes after them.", "values": {"exfoliation_energy_meV_per_Å2": 14.6, "exfoliation_energy_meV_per_atom": 59, "layer_band_gap_eV": 1.97, "layer_gap_is_direct": false, "layer_least_direct_gap_eV": 2.08, "layer_valence_top_at": "a point 0.2 of the way from Γ to M", "layer_conduction_bottom_at": "M", "layer_band_gap_hse06_eV": 2.33, "layer_band_gap_with_spin_orbit_eV": 1.81, "layer_ionisation_energy_eV": 5.7, "layer_electron_affinity_eV": 3.73, "layer_magnetic_order": "none", "layer_thickness_between_outermost_nuclei_Å": 5.55, "layer_strain_when_freed_percent": -0.3, "layer_spacing_in_the_crystal_Å": 8.89, "shortest_contact_between_layers_Å": 4.17}, "structure": {"free_layer": {"layer_group_in_its_standard_setting": "p-6m2", "cell": {"a": 4.3, "b": 4.3, "gamma": 120.0}, "columns": ["element", "x", "y", "height_Å"], "atoms": [["In", 0.6667, 0.3333, -1.389], ["In", 0.6667, 0.3333, 1.389], ["Te", 0.0, 0.0, -2.774], ["Te", 0.0, 0.0, 2.774]], "relaxed_in": "r²SCAN+rVV10"}, "bulk_crystal": {"cell": {"a": 4.312, "c": 26.659}, "sites": [["In", "3a", 0, 0, 0], ["In", "3a", 0, 0, 0.1042], ["Te", "3a", 0, 0, 0.2816], ["Te", "3a", 0, 0, 0.4894]], "relaxed_in": "r²SCAN+rVV10", "starting_structure": "a calculated one from the Open Quantum Materials Database"}}, "ground_state": {"method": "r²SCAN+rVV10", "program": "dft", "energy_above_hull_meV_per_atom": 0, "magnetic_order": "none"}, "notes_on_the_results": {"notes": ["Where the edges lie is less sure than the gap, since other valleys may come close.", "In HSE06, by the DFT code, at the same positions and without spin–orbit coupling, the layer's gap is 2.33 eV, direct or nearly so. The crystal's gap in HSE06 is 1.02 eV.", "In the DFT code's r²SCAN+rVV10, the layer's gap is 1.81 eV with spin–orbit coupling and 1.97 eV without."]}, "run_times": {"this_property": ["r²SCAN+rVV10 single point, 5 runs (4 atoms): from 6 s (25 k-points, cell with vacuum) to 20 s (245 k-points) on 4 vCPUs (AMD EPYC), summing to 55 s.", "r²SCAN+rVV10 relaxation in a fixed cell, 3 runs (4 atoms, 49 k-points, cell with vacuum): from 11 s (2 steps) to 11 s (4 steps) on 4 vCPUs (AMD EPYC), summing to 33 s.", "r²SCAN+rVV10 single point with band energies, 4 runs (4 atoms, 36 k-points, cell with vacuum): from 13 s (bands at 47 k-points) to 16 s (bands at 38 k-points) on 4 vCPUs (AMD EPYC), summing to 59 s.", "HSE06 single point with band energies, 2 runs (4 atoms): 18 s (100 k-points, bands at 2 k-points) and 27 s (54 k-points, bands at 3 k-points, cell with vacuum) on 16 vCPUs (AMD EPYC).", "r²SCAN+rVV10+SOC single point with band energies (4 atoms, 25 k-points, bands at 10 k-points, cell with vacuum): 16 s on 4 vCPUs (AMD EPYC).", "r²SCAN+rVV10+SOC single point with band energies (4 atoms, 25 k-points, with a search for the band edges over many further k-points, cell with vacuum): 9 s on 16 vCPUs (AMD EPYC).", "Together these used 25 vCPU-minutes."]}}